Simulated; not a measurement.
{"formula": "Bi2MgPdO6", "space_group": "P2_1/c", "property": "lattice thermal conductivity", "of": {"temperature_K": 600}, "method": {"name": "the phonons' Boltzmann equation with three-phonon, four-phonon and isotope scattering, and wave-like tunnelling between branches, on forces from r²SCAN", "program": "The DFT code, phono3py 4.13 and FourPhonon 1.3, with our own scripts for the force constants", "known_error": "In our test of r²SCAN near 300 K on 7 crystals with such strongly damped phonons, it was typically a factor of 1.4 from the measured value, and mostly too low."}, "notes": ["The crystal is taken as perfectly ordered, and any mixing of its elements on one kind of site, as in a solid solution, would usually lower the conductivity, and greatly if their masses differ widely.", "The conductivity is a mean over directions, for the perfect lattice as it is at 0 K, whether or not that survives to this temperature.", "The force constants were fitted to the forces in 70 randomly displaced supercells, with Born charges found by perturbation theory with r²SCAN.", "The strongest bonds set the cubic forces' share, which says little of a loosely held atom.", "The carriers' medians are weighted by the heat that each mode carries, and that of the free path needn't be the product of the other two. These medians follow whichever modes still carry the heat, so more scattering can raise them.", "Branches are counted from the lowest at each wavevector.", "The phonons' mesh has 315 wavevectors, and a listed mode's share of the heat is that of all its equivalent wavevectors together. The modes nearest Γ also stand for the longer waves that the mesh misses, so their shares, and those of the lowest frequencies, depend on the mesh.", "Tunnelling between branches is in the conductivity, and is left out of the shares of the heat and of the medians.", "Wavevectors q are in the reciprocal axes of the conventional cell.", "The vibrations are calculated without spin–orbit coupling, which can shift them with such heavy atoms.", "The remaining notes are on the crystal's structure and ground state.", "In our tests on compounds of Rh, Ir, Pd, Pt or Au with oxygen or a halogen, the gap in r²SCAN was typically 30 to 50% narrower than HSE06's, which may itself be too wide."], "caution": "Some of these results are doubtful; see the notes after them.", "values": {"conductivity_W_per_m_K": 2.0, "conductivity_by_axis_W_per_m_K": {"a": 2.3, "b": 1.7, "c": 2.1}, "principal_conductivities_W_per_m_K": [1.7, 1.8, 2.3], "isotopically_pure_conductivity_W_per_m_K": 2.0, "conductivity_in_100_nm_grains_W_per_m_K": 1.7, "conductivity_by_axis_within_one_100_nm_grain_W_per_m_K": {"a": 2.0, "b": 1.5, "c": 1.7}, "frequency_below_which_heat_is_carried_in_100_nm_grains_cm-1": {"50%": 47, "90%": 237}, "percent_of_heat_by_the_lowest_three_branches_in_100_nm_grains": 70, "lattice_thermal_diffusivity_mm2_per_s": 0.62, "isochoric_heat_capacity_MJ_per_m3_K": 3.15, "heat_carriers": {"median_free_path_nm": 18, "median_speed_km_per_s": 2.3, "median_lifetime_ps": 6.9, "percent_of_heat_capacity_that_carries_half_the_heat": 0.46}, "frequency_below_which_heat_is_carried_cm-1": {"50%": 42, "90%": 193}, "percent_of_heat_by_frequency_cm-1": {"0 to 50": 61, "50 to 100": 22, "100 to 150": 4, "150 to 200": 3, "200 to 250": 2, "250 to 300": 2, "300 to 350": 2, "over 350": 4}, "percent_of_heat_by_branch": {"1": 31, "2": 34, "3": 11, "4": 2, "5": 1, "6": 1, "7 to 60": 19}, "modes_that_carry_the_most_heat": [{"branch": 2, "at": "q = (1/9, 0, 0)", "equivalent_wavevectors": 2, "frequency_cm-1": 22, "speed_km_per_s": 2.8, "lifetime_ps": 33, "percent_of_heat": 3.6}, {"branch": 1, "at": "q = (0, 0, 1/5)", "equivalent_wavevectors": 2, "frequency_cm-1": 24, "speed_km_per_s": 2.8, "lifetime_ps": 31, "percent_of_heat": 3.5}, {"branch": 2, "at": "q = (0, 1/7, 0)", "equivalent_wavevectors": 2, "frequency_cm-1": 24, "speed_km_per_s": 2.7, "lifetime_ps": 27, "percent_of_heat": 3.1}, {"branch": 1, "at": "q = (1/9, 0, −1/5)", "equivalent_wavevectors": 2, "frequency_cm-1": 20, "speed_km_per_s": 2.5, "lifetime_ps": 35, "percent_of_heat": 3.1}, {"branch": 2, "at": "q = (0, 0, 1/5)", "equivalent_wavevectors": 2, "frequency_cm-1": 25, "speed_km_per_s": 2.8, "lifetime_ps": 26, "percent_of_heat": 2.9}, {"branch": 1, "at": "q = (1/9, 1/7, −1/5)", "equivalent_wavevectors": 4, "frequency_cm-1": 27, "speed_km_per_s": 2.4, "lifetime_ps": 19, "percent_of_heat": 2.7}, {"branch": 1, "at": "q = (1/9, 1/7, 0)", "equivalent_wavevectors": 4, "frequency_cm-1": 28, "speed_km_per_s": 2.3, "lifetime_ps": 19, "percent_of_heat": 2.6}, {"branch": 2, "at": "q = (1/9, 1/7, −1/5)", "equivalent_wavevectors": 4, "frequency_cm-1": 31, "speed_km_per_s": 2.5, "lifetime_ps": 15, "percent_of_heat": 2.4}], "heat_capacity_weighted_anharmonic_linewidth_percent_of_frequency": 7.1, "cubic_forces_at_classical_thermal_displacements_percent_of_harmonic": 21, "four_phonon_percent_of_heat_carrying_phonons_scattering": 10, "tunnelling_percent_of_conductivity": 32}, "structure": {"cell": {"a": 5.467, "b": 5.778, "c": 9.489, "beta": 124.11}, "sites": [["Bi", "4e", 0.2367, 0.0657, 0.7298], ["Mg", "2a", 0, 0, 0], ["Pd", "2d", 0.5, 0, 0.5], ["O", "4e", 0.1633, 0.0389, 0.2562], ["O", "4e", 0.2103, 0.6817, 0.0243], ["O", "4e", 0.3505, 0.223, 0.0604]], "relaxed_in": "r²SCAN", "starting_structure": "a calculated one from the Alexandria database"}, "ground_state": {"method": "r²SCAN", "program": "dft", "energy_above_hull_meV_per_atom": 23, "magnetic_order": "none"}, "notes_on_the_results": {"notes": ["The direction of the lowest principal value lies along b.", "The conductivity would be 8% higher without four-phonon scattering, and unchanged in the relaxation-time approximation.", "Our own correction for the longest sound waves, which phono3py's mesh samples poorly, gives 12% of the conductivity.", "The grains' walls are taken to scatter every phonon. The conductivity in grains includes 0.63 W/(m K) of tunnelling, which was calculated again with the walls' scattering added to the modes' widths. The values by axis within one grain include tunnelling.", "Tunnelling isn't calculated again for the mean values without four-phonon scattering and with one isotope of each element, but is held at 0.63 W/(m K).", "By the fitted force constants, the lowest optical mode at Γ is 65 cm⁻¹, with 96% of its kinetic energy on Bi; and the lowest mode of the waves that double the cell, at q = (0, 0, 1/2), is 54 cm⁻¹, with 80% of its kinetic energy on Bi. A mode can be low because its atoms are heavy, so these shares needn't show which atom is held most loosely.", "At 600 K its phonons are strongly damped. Heat then also shifts their frequencies, which is left out, and can change the value by a third or more.", "A separate calculation of its harmonic spectrum, by frozen waves, found no imaginary mode at its own wavevectors."]}, "run_times": {"this_property": ["Drawing of randomly displaced supercells: 2 s on 4 vCPUs (Intel Xeon).", "r²SCAN single point, 74 runs: from 10 s (60 atoms, 9 k-points) to 55 s (100 atoms, 2×2×2 k-mesh) on 16 vCPUs, summing to 34 min.", "r²SCAN DFPT permittivity and Born charges with their ground state (20 atoms, 96 k-points, further k-points of its own for the field's response): 77 s on 16 vCPUs (Intel Xeon).", "phono3py and FourPhonon, phonon Boltzmann transport with three-phonon scattering and randomly sampled four-phonon processes, after a fit of force constants to given forces (20 atoms, 315 three-phonon q-points): 4.3 min on 16 vCPUs (Intel Xeon).", "Together these used 11 vCPU-hours."]}}